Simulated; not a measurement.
{"formula": "C11H13N5O4", "space_group": "P2_1", "property": "Bader charges", "method": {"name": "r²SCAN+rVV10, with Bader's analysis of the density", "program": "our DFT code", "known_error": "In our tests on over 100 crystals, our DFT code's and VASP's mean charges of an element differed by 0.01 e in the median, and by about 0.3 e at most, in perchlorates, where our DFT code's match a calculation with all the electrons."}, "notes": ["Sites are numbered by element in the order of the structure's list, and are given only where an element's atoms differ by 0.05 e or more.", "A Bader charge is not an oxidation state: in a salt it's usually smaller, and in an alloy it also counts how the atoms share the space.", "Our own script averages the atoms' charges, and gives any maximum of the density on a bond between two like atoms of a non-metal or metalloid to those atoms.", "The remaining notes are on the crystal's structure and ground state.", "In a crystal of molecules, the gap in r²SCAN+rVV10 was typically 35 to 45% narrower than by G₀W₀ in our tests."], "values": {"mean_charges_e": {"C": 0.74, "H": 0.23, "O": -1.14, "N": -1.3}, "charges_of_unlike_sites_e": {"C1": 0.45, "C2": 0.54, "C3": 1.07, "C4": 0.91, "C5": 0.42, "C6": 0.4, "C7": 0.49, "C8": 0.57, "C9": 0.98, "C10": 1.15, "C11": 1.16, "H1": 0.05, "H2": 0.02, "H3": 0.05, "H4": 0.11, "H5": 0.12, "H6": 0.51, "H7": 0.62, "H8": 0.09, "H9": 0.09, "H10": 0.64, "H11": 0.08, "H12": 0.06, "H13": 0.49, "O1": -1.05, "O2": -1.1, "O3": -1.2, "O4": -1.21, "N1": -1.23, "N2": -1.34, "N3": -1.34, "N4": -1.32, "N5": -1.29}, "mean_basin_volumes_Å3": {"C": 7.2, "H": 5.1, "O": 14.8, "N": 15.8}}, "structure": {"cell": {"a": 5.221, "b": 9.873, "c": 11.248, "beta": 93.48}, "sites": [["C", "2a", 0.0095, 0, 0.3702], ["C", "2a", 0.0273, 0.1468, 0.4059], ["C", "2a", 0.0459, 0.9911, 0.0201], ["C", "2a", 0.0783, 0.372, 0.7999], ["C", "2a", 0.1825, 0.8243, 0.2548], ["C", "2a", 0.1877, 0.2419, 0.7479], ["C", "2a", 0.2297, 0.4269, 0.1138], ["C", "2a", 0.2669, 0.9338, 0.3443], ["C", "2a", 0.2864, 0.3557, 0.0116], ["C", "2a", 0.3839, 0.4009, 0.2185], ["C", "2a", 0.3968, 0.7455, 0.8929], ["H", "2a", 0.0862, 0.441, 0.5624], ["H", "2a", 0.1259, 0.2034, 0.3382], ["H", "2a", 0.14, 0.1559, 0.4907], ["H", "2a", 0.2048, 0.0405, 0.0687], ["H", "2a", 0.2412, 0.1631, 0.8123], ["H", "2a", 0.2249, 0.5441, 0.3205], ["H", "2a", 0.2907, 0.7352, 0.6596], ["H", "2a", 0.243, 0.6716, 0.8912], ["H", "2a", 0.3219, 0.7896, 0.1931], ["H", "2a", 0.3078, 0.8106, 0.4819], ["H", "2a", 0.3322, 0.2597, 0.6837], ["H", "2a", 0.389, 1.0074, 0.3015], ["H", "2a", 0.4603, 0.445, 0.3962], ["O", "2a", 0.0608, 0.7123, 0.3133], ["O", "2a", 0.1403, 0.4936, 0.7413], ["O", "2a", 0.2202, 0.7012, 0.5806], ["O", "2a", 0.407, 0.884, 0.4452], ["N", "2a", 0.0225, 0.5113, 0.092], ["N", "2a", 0.1054, 0.3981, 0.9253], ["N", "2a", 0.351, 0.4654, 0.3205], ["N", "2a", 0.4332, 0.8044, 0.788], ["N", "2a", 0.4756, 0.2654, 1.0025]], "relaxed_in": "r²SCAN+rVV10", "starting_structure": "a measured one from the Crystallography Open Database"}, "ground_state": {"method": "r²SCAN+rVV10", "program": "our DFT code", "energy_above_hull_meV_per_atom": 263, "magnetic_order": "none"}, "notes_on_the_results": {"notes": ["The remaining notes are on the crystal's structure and ground state.", "Its volume ends 5% smaller than in the measured structure from which it began. The calculation leaves out thermal and zero-point expansion."]}, "run_times": {"this_property": ["Our DFT code, r²SCAN+rVV10 single point with Bader charges (66 atoms, 72 k-points): 53 s on 16 vCPUs (Intel Xeon)."]}}